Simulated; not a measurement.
{"formula": "K2AgAlH6", "space_group": "I4/mmm", "property": "band gap", "method": {"name": "HSE06, without phonons or spin–orbit coupling, but for the values that name the coupling", "program": "dft", "known_error": "In our tests on 80 compounds of Cu or Ag, HSE06 missed the measured gap by 0.35 eV on average, and was usually too narrow."}, "notes": ["HSE06's band edges were sought on its k-mesh, at points where the ground state's bands lie at or near their edges, and where its own levels pointed to a narrower gap. So a place that symmetry doesn't fix is usually taken from those bands, and is only rough.", "Coordinates of k are in the reciprocal axes of the conventional cell."], "structure": {"cell": {"a": 5.825, "c": 7.402}, "sites": [["K", "4d", 0, 0.5, 0.25], ["Ag", "2a", 0, 0, 0], ["Al", "2b", 0, 0, 0.5], ["H", "4e", 0, 0, 0.2472], ["H", "8h", 0.288, 0.288, 0]], "relaxed_in": "r²SCAN", "starting_structure": "a calculated one from the Alexandria database"}, "values": {"band_gap_eV": 1.33, "gap_type": "indirect", "valence_top_at": "zone-boundary point k = (0.5, 0.5, 0)", "conduction_bottom_at": "Γ", "least_direct_gap_eV": 2.23, "least_direct_gap_at": "near k = (0.13, 0.13, 0)", "band_gap_with_spin_orbit_eV": 1.33}, "ground_state": {"method": "r²SCAN", "program": "dft", "energy_above_hull_meV_per_atom": 63, "band_gap_eV": 0.86, "magnetic_order": "none"}, "notes_on_the_results": {"notes": ["Spin–orbit coupling doesn't change the gap in r²SCAN on this structure, and so is taken not to change HSE06's."]}, "run_times": {"this_property": ["HSE06 single point with band energies (10 atoms, 5×5×5 k-mesh, bands at 3 k-points): 8 s on 16 vCPUs (Intel Xeon).", "HSE06 single point (10 atoms, 5×5×5 k-mesh): 17 s on 16 vCPUs (Intel Xeon).", "r²SCAN+SOC single point with band energies (10 atoms, 5×5×5 k-mesh, with a search for the band edges over many further k-points): 6 s on 16 vCPUs (Intel Xeon).", "Together these used 8.3 vCPU-minutes.", "Of these, the runs added for a study of the band edges with spin–orbit coupling (methods run: r²SCAN+SOC) used 96 vCPU-seconds.", "A calculation may also rest on runs that weren't added for it."]}}